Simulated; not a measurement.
{"material": "amorphous SiO₂/largely crystalline HfO₂ with an oxide layer of 50% Be and 50% V, at 10.9×10¹⁴ cations/cm²", "family": "thinner and thicker dipole layers between amorphous silica and largely crystalline hafnia", "design": {"dopant": "V", "codopant": "Be", "share": 50, "cations": 12}, "added_cations_1e14_per_cm2": {"Be": 5.44, "V": 5.44}, "method": "Learned potentials made this structure. NEP89 quenched the two films, and PET-MAD relaxed them, and then, with every mass set to 25 u, melted the middle of the stack at 5000 K, held it at 3200 K for 4.5 ps, cooled it to 1400 K in 9 ps and then to 100 K, and relaxed it. r²SCAN at 500 eV (PAW, Γ point, dipole correction) then relaxed it for up to 12 steps, towards 0.12 eV/Å. Atoms tagged 0 stayed where the potentials put them, and those tagged 2 moved as one body. The undoped stacks' and crystalline oxides' values were calculated beforehand in the DFT code, with the same PAW files. A threshold shift is the vacuum step of a blank, which is the same stack with a layer of HfO₂, less this stack's. The blank's layer has as many cations as this one. What HSE06 adds to the blank is taken from a blank with eight. No cell was tested for whether bonds still join the silica to the hafnia.", "check_against_measurements": "At this dose the method failed its check. With La, Al and Y, mean shifts from the blank were 0.37 V off, where predicting no shift gives 0.29, though the three came out in the measured order. From the stack with no layer, which wasn't the check's zero, they were 0.20 V off. The measured values were interpolated or scaled from other doses, and the other elements and quantities are unchecked at this one. No measured shift was compared for Be. No measured shift was compared for V.", "limits": "There is no silicon channel, gate metal or fixed charge, and the layer was put at the interface by hand. The potentials have no explicit long-range electrostatics. PET-MAD's energies favour large dipoles more than r²SCAN's do, so it probably exaggerates differences between layers. The slab's free faces can set its gap. The melt's height is fixed by an assumed volume for each oxide, which the added thickness mostly repeats.", "note": "This is one small glass. Its step scatters from glass to glass by 0.6 to 1.2 V, depending on the layer, so only the mean of many is a prediction. A state's shares are as the DFT code divides it among the atoms, and another division would give other shares.", "zero_of_the_shifts": "The blank only adds HfO₂ to HfO₂, which should shift nothing, yet its vacuum step lies 0.41 ± 0.05 V from that of the stack with no layer, for an unknown cause. So the zero of these shifts is unsure by about that much, and those from the blank were mostly more negative than the measured ones. This layer's mean shift is negative from the blank and positive from the stack with no layer, so the calculation doesn't show which way it moves a threshold.", "threshold_shift_of_all_cells_V": {"mean": -0.042, "standard_error": 0.078, "cells": 124, "mean_from_the_stack_with_no_layer": 0.357}, "r2SCAN": {"vacuum_step_hafnia_less_silica_eV": -1.705, "slab_gap_eV": 1.778, "highest_filled_state_shares": {"O": 0.94, "Si": 0.0, "Hf": 0.05, "Be": 0.01, "V": 0.01}, "lowest_empty_state_shares": {"O": 0.23, "Si": 0.0, "Hf": 0.02, "Be": 0.0, "V": 0.75}, "threshold_shift_V": -0.287, "largest_force_left_eV_per_angstrom": 0.1, "dopants": {"Be": {"effective_coordination_number": 3.49, "oxygen_bond_angstrom": 1.62, "share_of_its_oxygens_on_Si": 0.57, "share_of_its_oxygens_on_Hf": 0.33}, "V": {"effective_coordination_number": 3.87, "oxygen_bond_angstrom": 1.745, "share_of_its_oxygens_on_Si": 0.12, "share_of_its_oxygens_on_Hf": 0.64}}, "Si_O_Si_bridges": 40, "oxygens_on_one_Si": 16, "O_O_bonds": 0}, "structure_from_the_learned_potentials": {"cell_angstrom": [10.5, 10.5, 31.0], "elements": "O O Si O Si Si Si O O O O Si O O O O O O O Si O Si O Si O Si Si O O Si O Si O O O O O Si O O Si O Si Si O O Si O O O O Si Si O O O Si O Si O O O O O O O O Si O Si Si O Hf O O Hf O Hf O O Hf O Hf O O O O O Hf Hf O O Hf O O O O Hf O O Hf O O O O O O O Hf Hf O O O O Hf O Hf O Hf Hf O O Hf Hf Hf O O Hf O O Hf O Hf O O O O Hf O Hf O O O O Be O O Be V O O O V V V Be Be O O O Be O O Be O O V O O O O O O O O O V", "tags": "011100011011011010010101011011011011110001000101111110110001100010011101221111111222212112211211212112111122122121222221122211212222211122112121111111111111111111111111111111111", "positions_angstrom": [[1.367, 3.552, 9.495], [1.285, 4.857, 11.644], [6.756, 5.035, 10.064], [4.976, 1.697, 12.643], [2.68, 0.043, 7.7], [1.785, 3.06, 7.999], [7.221, 2.867, 6.384], [5.387, 9.722, 13.415], [9.131, 9.43, 11.478], [1.906, 1.447, 7.932], [6.686, 8.502, 11.516], [5.252, 8.522, 12.211], [5.672, 4.278, 9.087], [2.515, 4.873, 15.683], [2.918, 8.579, 14.331], [3.459, 10.0, 9.046], [9.71, 1.362, 14.546], [0.466, 3.497, 7.074], [2.461, 7.602, 9.026], [10.163, 2.739, 13.625], [6.526, 1.433, 5.983], [9.991, 0.029, 15.605], [8.234, 2.994, 7.736], [7.625, 9.729, 11.031], [9.153, 5.465, 7.006], [2.504, 10.143, 14.641], [3.7, 0.841, 17.342], [6.089, 9.77, 7.217], [7.126, 0.529, 11.865], [6.171, 0.731, 13.171], [8.081, 5.749, 9.324], [0.081, 8.728, 11.286], [0.21, 2.544, 12.079], [5.876, 3.805, 6.597], [0.438, 3.851, 14.413], [10.472, 7.095, 11.198], [5.853, 5.957, 11.008], [1.372, 3.336, 11.136], [10.291, 7.312, 8.319], [7.688, 7.738, 7.794], [4.943, 3.433, 7.908], [6.202, 8.777, 16.788], [8.811, 6.591, 8.127], [9.366, 3.856, 6.854], [3.839, 0.305, 6.552], [3.985, 8.595, 11.197], [5.399, 0.698, 6.949], [2.739, 2.534, 11.506], [9.328, 5.336, 12.608], [4.107, 5.012, 13.045], [5.063, 7.283, 13.205], [0.289, 5.947, 12.287], [8.028, 4.402, 12.582], [5.242, 8.067, 9.007], [7.52, 3.986, 11.12], [3.104, 2.816, 14.134], [3.756, 8.474, 9.578], [8.5, 3.417, 5.464], [6.584, 8.789, 8.384], [2.696, 0.508, 13.3], [1.054, 6.473, 13.658], [1.533, 9.385, 7.404], [3.312, 3.668, 7.697], [7.314, 9.8, 9.433], [6.9, 1.21, 14.488], [0.505, 9.265, 9.796], [5.182, 1.82, 8.139], [5.751, 9.212, 18.313], [8.509, 3.133, 13.542], [3.392, 1.89, 12.84], [1.046, 8.33, 8.582], [1.066, 8.931, 12.524], [8.344, 9.687, 24.001], [4.846, 0.623, 25.528], [8.424, 7.07, 21.39], [0.81, 9.938, 18.468], [0.501, 8.327, 17.275], [5.128, 5.297, 19.954], [8.573, 1.599, 21.818], [4.77, 9.125, 21.793], [10.26, 2.867, 21.422], [10.091, 5.555, 23.72], [1.339, 4.436, 24.005], [3.094, 0.299, 23.717], [3.092, 5.546, 23.71], [8.582, 7.196, 17.207], [10.094, 0.304, 23.709], [8.308, 4.165, 21.894], [1.367, 5.581, 20.323], [6.593, 7.022, 25.102], [1.341, 0.621, 25.53], [6.904, 9.124, 19.441], [2.608, 4.09, 17.617], [1.339, 3.063, 25.48], [3.33, 6.444, 20.47], [0.157, 5.912, 16.195], [4.838, 3.065, 25.483], [8.327, 5.372, 20.248], [3.091, 3.021, 23.523], [6.603, 3.847, 19.958], [6.369, 2.617, 21.468], [8.34, 5.875, 25.536], [1.345, 9.449, 21.877], [1.443, 4.202, 21.935], [3.584, 0.074, 15.829], [1.339, 1.731, 21.142], [10.092, 8.278, 23.523], [6.592, 8.276, 23.519], [6.604, 8.292, 21.321], [10.093, 7.025, 25.108], [4.843, 5.873, 25.525], [5.923, 6.499, 21.233], [10.094, 3.028, 23.522], [1.157, 6.985, 21.69], [3.093, 7.02, 25.098], [3.093, 8.272, 23.514], [10.094, 1.771, 25.103], [6.594, 0.304, 23.712], [6.594, 1.769, 25.107], [3.053, 2.731, 21.407], [8.848, 4.625, 18.169], [8.344, 0.621, 25.529], [1.342, 9.686, 24.001], [3.093, 1.77, 25.108], [10.093, 8.257, 21.304], [4.669, 1.61, 21.329], [8.342, 8.317, 25.475], [2.922, 8.272, 21.384], [4.842, 8.314, 25.472], [8.345, 3.063, 25.477], [4.842, 4.432, 24.004], [6.594, 5.551, 23.713], [8.343, 4.438, 24.007], [4.112, 5.615, 18.102], [6.958, 1.038, 20.059], [4.707, 8.1, 18.979], [1.345, 8.315, 25.474], [4.844, 9.686, 24.001], [2.882, 3.904, 19.701], [4.878, 8.193, 15.202], [1.345, 5.874, 25.531], [10.207, 4.398, 20.179], [6.588, 3.024, 23.526], [6.992, 7.399, 15.006], [7.887, 8.323, 16.118], [3.713, 2.455, 17.217], [8.828, 9.445, 15.538], [5.37, 5.833, 12.446], [6.452, 5.726, 15.05], [5.362, 3.928, 15.113], [10.22, 0.496, 17.15], [8.586, 2.568, 16.511], [3.863, 4.332, 14.545], [9.49, 3.008, 17.858], [8.463, 0.558, 20.476], [1.012, 5.203, 14.986], [7.746, 5.793, 17.632], [0.991, 10.101, 15.136], [8.31, 9.586, 21.792], [10.128, 6.825, 19.527], [8.116, 2.028, 14.913], [6.882, 6.044, 18.898], [1.682, 5.981, 18.279], [1.672, 7.934, 13.501], [6.801, 5.184, 13.338], [9.894, 9.839, 19.895], [10.291, 6.83, 17.537], [4.823, 6.252, 15.521], [9.378, 1.979, 19.433], [2.403, 0.514, 18.232], [4.986, 0.143, 18.076], [7.359, 5.109, 16.235], [2.154, 8.464, 19.364], [0.664, 3.294, 17.568], [3.404, 7.927, 16.827], [4.8, 4.122, 21.796], [3.254, 7.246, 18.323]]}, "structure_after_r2SCAN": {"cell_angstrom": [10.5, 10.5, 31.0], "elements": "O O Si O Si Si Si O O O O Si O O O O O O O Si O Si O Si O Si Si O O Si O Si O O O O O Si O O Si O Si Si O O Si O O O O Si Si O O O Si O Si O O O O O O O O Si O Si Si O Hf O O Hf O Hf O O Hf O Hf O O O O O Hf Hf O O Hf O O O O Hf O O Hf O O O O O O O Hf Hf O O O O Hf O Hf O Hf Hf O O Hf Hf Hf O O Hf O O Hf O Hf O O O O Hf O Hf O O O O Be O O Be V O O O V V V Be Be O O O Be O O Be O O V O O O O O O O O O V", "tags": "011100011011011010010101011011011011110001000101111110110001100010011101221111111222212112211211212112111122122121222221122211212222211122112121111111111111111111111111111111111", "positions_angstrom": [[1.367, 3.552, 9.495], [1.18, 4.887, 11.598], [6.741, 5.057, 10.034], [4.916, 1.726, 12.581], [2.68, 0.043, 7.7], [1.785, 3.06, 7.999], [7.221, 2.867, 6.384], [5.337, 9.748, 13.366], [9.122, 9.52, 11.475], [1.906, 1.447, 7.932], [6.707, 8.52, 11.531], [5.25, 8.538, 12.171], [5.672, 4.278, 9.087], [2.396, 4.961, 15.521], [2.843, 8.611, 14.23], [3.459, 10.0, 9.046], [9.612, 1.396, 14.408], [0.466, 3.497, 7.074], [2.461, 7.602, 9.026], [10.073, 2.766, 13.532], [6.526, 1.433, 5.983], [9.882, 0.056, 15.415], [8.234, 2.994, 7.736], [7.612, 9.766, 11.028], [9.153, 5.465, 7.006], [2.399, 10.179, 14.484], [3.563, 0.954, 17.148], [6.089, 9.77, 7.217], [7.072, 0.562, 11.837], [6.104, 0.768, 13.126], [8.081, 5.749, 9.324], [0.03, 8.755, 11.262], [0.143, 2.556, 12.002], [5.876, 3.805, 6.597], [0.333, 3.888, 14.316], [10.361, 7.132, 11.157], [5.83, 6.002, 10.941], [1.318, 3.364, 11.11], [10.291, 7.312, 8.319], [7.688, 7.738, 7.794], [4.943, 3.433, 7.908], [6.089, 8.899, 16.632], [8.811, 6.591, 8.127], [9.366, 3.856, 6.854], [3.839, 0.305, 6.552], [3.977, 8.632, 11.18], [5.399, 0.698, 6.949], [2.701, 2.591, 11.447], [9.22, 5.394, 12.568], [4.01, 5.04, 12.902], [5.004, 7.292, 13.133], [0.186, 5.978, 12.23], [7.941, 4.441, 12.532], [5.242, 8.067, 9.007], [7.472, 3.983, 11.075], [3.002, 2.832, 14.049], [3.756, 8.474, 9.578], [8.5, 3.417, 5.464], [6.584, 8.789, 8.384], [2.623, 0.52, 13.137], [0.965, 6.499, 13.588], [1.533, 9.385, 7.404], [3.312, 3.668, 7.697], [7.314, 9.8, 9.433], [6.804, 1.266, 14.45], [0.505, 9.265, 9.796], [5.182, 1.82, 8.139], [5.621, 9.353, 18.14], [8.418, 3.174, 13.472], [3.334, 1.912, 12.76], [1.046, 8.33, 8.582], [1.037, 8.935, 12.472], [8.139, 9.804, 23.753], [4.641, 0.74, 25.281], [8.243, 7.198, 21.176], [0.658, 10.057, 18.28], [0.372, 8.431, 17.072], [4.959, 5.43, 19.744], [8.362, 1.682, 21.563], [4.582, 9.257, 21.566], [10.065, 2.962, 21.182], [9.886, 5.672, 23.472], [1.134, 4.553, 23.757], [2.889, 0.416, 23.469], [2.887, 5.663, 23.463], [8.443, 7.322, 17.022], [9.889, 0.421, 23.461], [8.098, 4.254, 21.65], [1.191, 5.694, 20.12], [6.388, 7.139, 24.854], [1.136, 0.738, 25.282], [6.801, 9.325, 19.253], [2.469, 4.19, 17.439], [1.134, 3.18, 25.232], [3.159, 6.59, 20.242], [0.018, 5.989, 16.038], [4.633, 3.182, 25.236], [8.136, 5.507, 20.041], [2.886, 3.138, 23.275], [6.423, 3.986, 19.708], [6.19, 2.757, 21.217], [8.135, 5.992, 25.288], [1.149, 9.582, 21.625], [1.25, 4.306, 21.698], [3.464, 0.175, 15.655], [1.151, 1.851, 20.89], [9.887, 8.395, 23.275], [6.387, 8.393, 23.271], [6.401, 8.403, 21.096], [9.888, 7.142, 24.86], [4.638, 5.99, 25.277], [5.764, 6.596, 21.038], [9.889, 3.145, 23.274], [0.98, 7.116, 21.462], [2.888, 7.137, 24.85], [2.888, 8.389, 23.266], [9.889, 1.888, 24.855], [6.389, 0.42, 23.464], [6.388, 1.886, 24.859], [2.87, 2.835, 21.178], [8.706, 4.79, 17.978], [8.139, 0.738, 25.281], [1.138, 9.803, 23.753], [2.888, 1.886, 24.86], [9.903, 8.381, 21.077], [4.496, 1.733, 21.092], [8.137, 8.434, 25.227], [2.733, 8.415, 21.152], [4.637, 8.431, 25.225], [8.14, 3.18, 25.229], [4.637, 4.548, 23.756], [6.388, 5.668, 23.465], [8.138, 4.555, 23.759], [3.958, 5.735, 17.902], [6.763, 1.242, 19.753], [4.596, 8.231, 18.832], [1.14, 8.432, 25.226], [4.639, 9.802, 23.753], [2.701, 4.036, 19.498], [4.784, 8.273, 15.098], [1.14, 5.991, 25.283], [10.022, 4.518, 19.967], [6.383, 3.141, 23.278], [6.883, 7.468, 14.87], [7.776, 8.402, 15.939], [3.577, 2.571, 17.032], [8.72, 9.479, 15.318], [5.298, 5.855, 12.354], [6.306, 5.813, 14.928], [5.223, 3.995, 15.012], [10.072, 0.544, 16.951], [8.477, 2.68, 16.354], [3.743, 4.374, 14.408], [9.345, 3.175, 17.697], [8.223, 0.651, 20.211], [0.896, 5.26, 14.858], [7.607, 5.948, 17.447], [0.89, 10.142, 14.975], [8.091, 9.713, 21.554], [9.972, 6.957, 19.312], [8.014, 2.112, 14.818], [6.729, 6.213, 18.696], [1.546, 6.128, 18.084], [1.606, 7.938, 13.448], [6.689, 5.204, 13.249], [9.702, 9.974, 19.676], [10.158, 6.946, 17.352], [4.702, 6.337, 15.441], [9.197, 2.102, 19.2], [2.25, 0.631, 18.018], [4.84, 0.267, 17.894], [7.214, 5.193, 16.106], [1.992, 8.591, 19.144], [0.525, 3.418, 17.41], [3.298, 8.069, 16.696], [4.606, 4.242, 21.549], [3.107, 7.356, 18.168]]}, "run_times": ["melt and quench of 2 cells with the learned potential PET-MAD, 64 runs (177 atoms): 2,160 to 5,797 s each on 4 vCPUs (AMD EPYC, Intel Xeon).", "r²SCAN relaxation, 128 runs (177 atoms): 133 to 955 s each on 16 vCPUs (AMD EPYC, Intel Xeon).", "HSE06 single point, 4 runs (177 atoms): 702 to 1,275 s each on 16 vCPUs (AMD EPYC, Intel Xeon)."]}